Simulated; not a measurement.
{"formula": "AuGa2", "space_group": "Fm-3m", "property": "the elastic constants, and the bulk, shear and Young's moduli", "method": {"name": "small strains, starting from the crystal as relaxed in vdW-DF-cx", "program": "VASP 6.6.1", "run_in": "vdW-DF-cx", "as_run": ["VASP strained the relaxed crystal, in vdW-DF-cx."], "in_general": "The cell is strained slightly along each independent direction, its atoms are relaxed, and the elastic constants are read from the stresses, in the ground state's own method and magnetic order. The moduli are Hill's means for a dense polycrystal at 0 K. They say how a perfect crystal gives at first, and nothing of when it yields or breaks. Our DFT code, VASP or ABINIT gives the forces and stresses, and our own scripts fit the constants to them. Outside our DFT code they also relax the atoms, and they correct VASP's stress for its cutoff."}, "notes": ["VASP strained the relaxed crystal, in vdW-DF-cx."], "values": {"bulk_modulus_in_GPa": 80, "shear_modulus_in_GPa": 17, "Young's_modulus_in_GPa": 48}, "structure": {"cell": {"a": 6.116}, "sites": [["Au", "4a", 0, 0, 0], ["Ga", "8c", 0.25, 0.25, 0.25]], "relaxed_in": "vdW-DF-cx", "starting_structure": "a measured one from the Crystallography Open Database"}, "notes_on_the_results": {"notes": ["Elastic constants in GPa (atoms relaxed under strains of about 2%): C₁₁ = 94.4, C₁₂ = 72.8, C₄₄ = 23.3.", "A polycrystal, by Hill's mean: bulk modulus 80.0 GPa, shear modulus 17.1 GPa, Young's modulus 48.0 GPa, Poisson's ratio 0.40."]}, "run_times": {"this_calculation": ["The learned potential PET-OMat, finite-difference Hessian to precondition DFT's relaxation, 2 runs (3 atoms): 10 to 11 s each on 4 vCPUs (AMD EPYC).", "VASP, vdW-DF-cx relaxation in a fixed cell for the elastic constants, 2 runs (3 atoms, 17×17×17 k-mesh, 3 steps): 4.5 to 5.0 min each on 16 vCPUs (AMD EPYC).", "Together these used 2.6 vCPU-hours."]}}